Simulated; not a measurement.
{"material": "PbZrO₃/BaZrO₃ on BaZrO₃(001)", "family": "junctions of perovskite oxides", "design": {"substrate": "BaZrO3", "face": "001", "first": "PbZrO3", "second": "BaZrO3"}, "junction": "PbZrO₃/BaZrO₃ on BaZrO₃(001)", "structure": "perovskite", "substrate": "BaZrO₃", "face": "(001)", "method": {"program": "dft", "version": "0.2.0 for most permittivities and relaxations of superlattices", "settings": "PAW at 520 eV. Each layer is relaxed in r²SCAN as a strained bulk crystal. Its band edges are those of a dielectric-dependent hybrid, which is PBE0 with its share of exact exchange set once to the inverse of the layer's electronic permittivity in r²SCAN. r²SCAN adds the shifts from a finer k-mesh and from spin–orbit coupling. The potentials at the atoms of an r²SCAN superlattice line up the two layers, whose middles are held while the interfaces relax, and the barriers are the mean of its two interfaces'."}, "check_against_measurements": {"summary": "The barrier for holes was compared with five measured junctions (Schafranek et al., 2011; Treske et al., 2015; Baniecki et al., 2017; Kim et al., 2019; Hoffmann et al., 2026), which are too few for a verdict. Two of the five are photoemission values that their authors think 0.3 and 0.4 eV too small, and two more junctions were left out since laboratories disagree. Its mean error was 0.58 eV in a value, more than the measured values' mean size of 0.34 eV, and 0.43 eV in a change between two junctions, which beats predicting no change (0.73 eV) only through one of the five. Two barriers calculated as 1.1 eV were measured as 0.16 and 0.30 eV, and one calculated as −0.54 eV as 0.15 eV. HSE06, which hadn't been chosen beforehand, did better on the same five, with 0.37 eV in a value and 0.16 eV in a change. The barrier for electrons did worse than predicting no change, with a mean error of 1.2 eV on six junctions, whose values were derived from valence offsets and gaps, or from tunnelling fits that their authors call underestimates (Kim et al., 2017 and 2019; Cho et al., 2021). Alloys and the gaps are unchecked.", "properties": {"barrier for holes": {"bar": "missed, with too few cases, an error in a change of 0.43 eV, against a bar of 0.35 and 0.73 for predicting no change, and an error in a value of 0.58 eV, against a bar of 0.17", "least_change_taken_as_resolved": "0.75 eV"}}, "failed": {"barrier for electrons": "an error in a change of 0.83 eV, against a bar of 0.13 and 0.27 for predicting no change"}}, "warnings": "An alloy is one small ordered cell, the interfaces are undoped, and the atoms don't vibrate. Whether a layer could be grown, or would relax its strain, separate or take another structure, is untested. Each bulk layer keeps a centre of inversion, so a ferroelectric is calculated unpolarised. The superlattice's free planes can polarise. In five junctions with a titanate, barring their moves in the plane changed the r²SCAN line-up by up to 0.05 eV. Relaxed in the DFT code's r²SCAN, eleven alloys' lattice constants lay from 0.1% below to 0.8% above the interpolated ones, so an alloy's strains can be out by that much. Two B cations in equal amounts are in rock-salt order, whose gap may be far from a random alloy's. The layers share an AO plane at one interface and a BO₂ plane at the other, and the barriers are the mean of the two. Those planes leave no charge even where the cations' valences differ, so any electron gas is left out.", "definitions": "The barrier for electrons is the second layer's conduction edge less the first's, and that for holes is the first's valence edge less the second's. Of the four methods, the last is the result, and the only one that the check against measurements speaks of. The substrate only sets the lattice in the plane. Strain is positive under tension, against a lattice that in an alloy is interpolated linearly between calculated ones.", "barriers_from_the_first_layer_into_the_second_eV": {"r²SCAN": {"electrons": 0.72, "holes": 0.437}, "HSE06": {"electrons": 0.836, "holes": 0.712}, "dielectric-dependent hybrid": {"electrons": 0.98, "holes": 0.938}, "that hybrid with spin–orbit coupling": {"electrons": 1.28, "holes": 0.922}}, "calculated_alignment": "straddling (type I)", "layers": [{"material": "PbZrO₃", "is_an_ordered_model_of_an_alloy": false, "strains_along_the_cell_vectors_in_the_plane_percent": [1.73, 1.73], "principal_strains_in_the_plane_percent": [1.73, 1.73], "strain_along_the_growth_percent": -1.56, "mean_bonds_A": {"Zr–O": 2.118}, "mean_B_O_B_angles_degrees": {"in the plane": 159.9, "across the plane": 155.5}, "electronic_permittivity_r2scan": 5.89, "share_of_exact_exchange": 0.17, "orbitals_of_the_edges_r2scan": {"valence": {"O 2p": 0.774, "Pb 6s": 0.211, "Pb 6p": 0.011}, "conduction": {"O 2s": 0.137, "O 2p": 0.032, "Zr 4s": 0.011, "Zr 5s": 0.007, "Zr 4d": 0.039, "Pb 6p": 0.774}}, "gap_eV": {"r²SCAN": 2.575, "HSE06": 3.143, "dielectric-dependent hybrid": 3.277, "that hybrid with spin–orbit coupling": 2.961}, "structure_before_relaxing_A": {"symbols": ["O", "O", "O", "O", "O", "O", "O", "O", "O", "O", "O", "O", "Zr", "Zr", "Zr", "Zr", "Pb", "Pb", "Pb", "Pb"], "cell": [[5.947, 0.0, 0.0], [0.0, 5.947, 0.0], [0.0, 0.0, 8.182471]], "positions": [[1.338075, 1.635425, -0.204574], [4.311575, 1.338075, 0.204574], [1.635425, 4.608925, -0.204574], [4.608925, 4.311575, 0.204574], [0.297332, 0.0, 2.045618], [2.676168, 2.9735, 2.045618], [1.338075, 1.635425, 4.295809], [4.311575, 1.338075, 3.886661], [1.635425, 4.608925, 4.295809], [4.608925, 4.311575, 3.886661], [-0.297332, 0.0, 6.136853], [3.270832, 2.9735, 6.136853], [0.0, 0.0, 0.0], [2.9735, 2.9735, 0.0], [0.0, 0.0, 4.091235], [2.9735, 2.9735, 4.091235], [2.9735, 0.0, 2.045618], [0.0, 2.9735, 2.045618], [2.9735, 0.0, 6.136853], [0.0, 2.9735, 6.136853]]}, "structure_after_relaxing_A": {"symbols": ["O", "O", "O", "O", "O", "O", "O", "O", "O", "O", "O", "O", "Zr", "Zr", "Zr", "Zr", "Pb", "Pb", "Pb", "Pb"], "cell": [[5.947, 0.0, 0.0], [0.0, 5.947, 0.0], [0.0, 0.0, 8.137793]], "positions": [[1.447701, 1.524847, 7.768665], [4.421201, 1.448653, 0.369128], [1.525799, 4.498347, 7.768665], [4.499299, 4.422153, 0.369128], [0.440813, -0.006848, 2.034448], [2.532687, 2.966652, 2.034448], [1.447701, 1.524847, 4.438025], [4.421201, 1.448653, 3.699768], [1.525799, 4.498347, 4.438025], [4.499299, 4.422153, 3.699768], [5.506187, 0.006848, 6.103345], [3.414313, 2.980348, 6.103345], [0.0, -0.0, 0.0], [2.9735, 2.9735, 0.0], [0.0, 0.0, 4.068896], [2.9735, 2.9735, 4.068896], [3.10546, 0.016417, 2.034448], [-0.13196, 2.989917, 2.034448], [2.84154, -0.016417, 6.103345], [0.13196, 2.957083, 6.103345]]}}, {"material": "BaZrO₃", "is_an_ordered_model_of_an_alloy": false, "strains_along_the_cell_vectors_in_the_plane_percent": [0.0, 0.0], "principal_strains_in_the_plane_percent": [0.0, 0.0], "strain_along_the_growth_percent": 0.01, "mean_bonds_A": {"Zr–O": 2.103}, "mean_B_O_B_angles_degrees": {"in the plane": 179.7, "across the plane": 179.6}, "electronic_permittivity_r2scan": 4.48, "share_of_exact_exchange": 0.223, "orbitals_of_the_edges_r2scan": {"valence": {"O 2p": 1.0}, "conduction": {"Zr 4d": 1.0}}, "gap_eV": {"r²SCAN": 3.732, "HSE06": 4.691, "dielectric-dependent hybrid": 5.195, "that hybrid with spin–orbit coupling": 5.163}, "structure_before_relaxing_A": {"symbols": ["O", "O", "O", "O", "O", "O", "O", "O", "O", "O", "O", "O", "Zr", "Zr", "Zr", "Zr", "Ba", "Ba", "Ba", "Ba"], "cell": [[5.947, 0.0, 0.0], [0.0, 5.947, 0.0], [0.0, 0.0, 8.41]], "positions": [[1.338075, 1.635425, -0.210258], [4.311575, 1.338075, 0.210258], [1.635425, 4.608925, -0.210258], [4.608925, 4.311575, 0.210258], [0.297338, 0.0, 2.1025], [2.676162, 2.9735, 2.1025], [1.338075, 1.635425, 4.415258], [4.311575, 1.338075, 3.994742], [1.635425, 4.608925, 4.415258], [4.608925, 4.311575, 3.994742], [-0.297338, 0.0, 6.3075], [3.270838, 2.9735, 6.3075], [0.0, 0.0, 0.0], [2.9735, 2.9735, 0.0], [0.0, 0.0, 4.205], [2.9735, 2.9735, 4.205], [2.9735, 0.0, 2.1025], [0.0, 2.9735, 2.1025], [2.9735, 0.0, 6.3075], [0.0, 2.9735, 6.3075]]}, "structure_after_relaxing_A": {"symbols": ["O", "O", "O", "O", "O", "O", "O", "O", "O", "O", "O", "O", "Zr", "Zr", "Zr", "Zr", "Ba", "Ba", "Ba", "Ba"], "cell": [[5.947, 0.0, 0.0], [0.0, 5.947, 0.0], [0.0, 0.0, 8.410526]], "positions": [[1.486929, 1.486549, 8.405404], [4.460429, 1.486951, 0.005122], [1.486571, 4.460049, 8.405404], [4.460071, 4.460451, 0.005122], [0.007461, -0.000198, 2.102632], [2.966039, 2.973302, 2.102632], [1.486929, 1.486549, 4.210385], [4.460429, 1.486951, 4.200141], [1.486571, 4.460049, 4.210385], [4.460071, 4.460451, 4.200141], [5.939539, 0.000198, 6.307895], [2.980961, 2.973698, 6.307895], [-0.0, -0.0, 0.0], [2.9735, 2.9735, 0.0], [-0.0, -0.0, 4.205263], [2.9735, 2.9735, 4.205263], [2.973296, -0.000427, 2.102632], [0.000204, 2.973073, 2.102632], [2.973704, 0.000427, 6.307895], [-0.000204, 2.973927, 6.307895]]}}], "superlattice": {"thicknesses_A": {"BaZrO₃": 23.1, "PbZrO₃": 26.4}, "atoms_held": [1, 3, 6, 8, 11, 14, 17, 20, 23, 26, 29, 31, 34, 36, 39, 42, 45, 48, 51, 53, 56, 59, 63, 66, 70, 73, 76, 79, 82, 85, 89, 92, 95, 98, 102, 105, 108, 111, 115, 118], "structure_before_relaxing_A": {"symbols": ["O", "O", "O", "O", "O", "O", "O", "O", "O", "O", "O", "O", "O", "O", "O", "O", "O", "O", "O", "O", "O", "O", "O", "O", "O", "O", "O", "O", "O", "O", "O", "O", "O", "Zr", "Zr", "Zr", "Zr", "Zr", "Zr", "Zr", "Zr", "Zr", "Zr", "Zr", "Ba", "Ba", "Ba", "Ba", "Ba", "Ba", "Ba", "Ba", "Ba", "Ba", "Ba", "O", "O", "O", "O", "O", "O", "O", "O", "O", "O", "O", "O", "O", "O", "O", "O", "O", "O", "O", "O", "O", "O", "O", "O", "O", "O", "O", "O", "O", "O", "O", "O", "O", "O", "O", "O", "O", "O", "O", "Zr", "Zr", "Zr", "Zr", "Zr", "Zr", "Zr", "Zr", "Zr", "Zr", "Zr", "Zr", "Zr", "Pb", "Pb", "Pb", "Pb", "Pb", "Pb", "Pb", "Pb", "Pb", "Pb", "Pb", "Pb", "Pb"], "cell": [[5.947, 0.0, 0.0], [0.0, 5.947, 0.0], [0.0, 0.0, 49.576774]], "positions": [[1.486929, 1.486549, 49.571652], [1.486929, 1.486549, 8.405404], [1.486929, 1.486549, 16.81593], [4.460429, 1.486951, 8.415648], [4.460429, 1.486951, 16.826174], [1.486571, 4.460049, 49.571652], [1.486571, 4.460049, 8.405404], [1.486571, 4.460049, 16.81593], [4.460071, 4.460451, 8.415648], [4.460071, 4.460451, 16.826174], [0.007461, 5.946802, 2.102632], [0.007461, 5.946802, 10.513158], [0.007461, 5.946802, 18.923684], [2.966039, 2.973302, 2.102632], [2.966039, 2.973302, 10.513158], [2.966039, 2.973302, 18.923684], [1.486929, 1.486549, 4.210385], [1.486929, 1.486549, 12.620911], [1.486929, 1.486549, 21.031437], [4.460429, 1.486951, 4.200141], [4.460429, 1.486951, 12.610667], [4.460429, 1.486951, 21.021193], [1.486571, 4.460049, 4.210385], [1.486571, 4.460049, 12.620911], [1.486571, 4.460049, 21.031437], [4.460071, 4.460451, 4.200141], [4.460071, 4.460451, 12.610667], [4.460071, 4.460451, 21.021193], [5.939539, 0.000198, 6.307895], [5.939539, 0.000198, 14.718421], [2.980961, 2.973698, 6.307895], [2.980961, 2.973698, 14.718421], [2.980961, 2.973698, 23.128947], [-0.0, -0.0, -0.0], [-0.0, -0.0, 8.410526], [-0.0, -0.0, 16.821052], [2.9735, 2.9735, 8.410526], [2.9735, 2.9735, 16.821052], [-0.0, -0.0, 4.205263], [-0.0, -0.0, 12.615789], [-0.0, -0.0, 21.026315], [2.9735, 2.9735, 4.205263], [2.9735, 2.9735, 12.615789], [2.9735, 2.9735, 21.026315], [2.973296, 5.946573, 2.102632], [2.973296, 5.946573, 10.513158], [2.973296, 5.946573, 18.923684], [0.000204, 2.973073, 2.102632], [0.000204, 2.973073, 10.513158], [0.000204, 2.973073, 18.923684], [2.973704, 0.000427, 6.307895], [2.973704, 0.000427, 14.718421], [5.946796, 2.973927, 6.307895], [5.946796, 2.973927, 14.718421], [5.946796, 2.973927, 23.128947], [1.447701, 1.524847, 24.794267], [1.447701, 1.524847, 32.93206], [1.447701, 1.524847, 41.069853], [4.421201, 1.448653, 25.532523], [4.421201, 1.448653, 33.670316], [4.421201, 1.448653, 41.808109], [4.421201, 1.448653, 0.369128], [1.525799, 4.498347, 24.794267], [1.525799, 4.498347, 32.93206], [1.525799, 4.498347, 41.069853], [4.499299, 4.422153, 25.532523], [4.499299, 4.422153, 33.670316], [4.499299, 4.422153, 41.808109], [4.499299, 4.422153, 0.369128], [0.440813, 5.940152, 27.197843], [0.440813, 5.940152, 35.335636], [0.440813, 5.940152, 43.473429], [2.532687, 2.966652, 27.197843], [2.532687, 2.966652, 35.335636], [2.532687, 2.966652, 43.473429], [1.447701, 1.524847, 29.60142], [1.447701, 1.524847, 37.739213], [1.447701, 1.524847, 45.877006], [4.421201, 1.448653, 28.863163], [4.421201, 1.448653, 37.000956], [4.421201, 1.448653, 45.138749], [1.525799, 4.498347, 29.60142], [1.525799, 4.498347, 37.739213], [1.525799, 4.498347, 45.877006], [4.499299, 4.422153, 28.863163], [4.499299, 4.422153, 37.000956], [4.499299, 4.422153, 45.138749], [5.506187, 0.006848, 23.128947], [5.506187, 0.006848, 31.26674], [5.506187, 0.006848, 39.404533], [5.506187, 0.006848, 47.542326], [3.414313, 2.980348, 31.26674], [3.414313, 2.980348, 39.404533], [3.414313, 2.980348, 47.542326], [-0.0, -0.0, 25.163395], [-0.0, -0.0, 33.301188], [-0.0, -0.0, 41.438981], [2.9735, 2.9735, 25.163395], [2.9735, 2.9735, 33.301188], [2.9735, 2.9735, 41.438981], [2.9735, 2.9735, 0.0], [-0.0, -0.0, 29.232291], [-0.0, -0.0, 37.370084], [-0.0, -0.0, 45.507877], [2.9735, 2.9735, 29.232291], [2.9735, 2.9735, 37.370084], [2.9735, 2.9735, 45.507877], [3.10546, 0.016417, 27.197843], [3.10546, 0.016417, 35.335636], [3.10546, 0.016417, 43.473429], [5.81504, 2.989917, 27.197843], [5.81504, 2.989917, 35.335636], [5.81504, 2.989917, 43.473429], [2.84154, 5.930583, 23.128947], [2.84154, 5.930583, 31.26674], [2.84154, 5.930583, 39.404533], [2.84154, 5.930583, 47.542326], [0.13196, 2.957083, 31.26674], [0.13196, 2.957083, 39.404533], [0.13196, 2.957083, 47.542326]]}, "structure_after_relaxing_A": {"symbols": ["O", "O", "O", "O", "O", "O", "O", "O", "O", "O", "O", "O", "O", "O", "O", "O", "O", "O", "O", "O", "O", "O", "O", "O", "O", "O", "O", "O", "O", "O", "O", "O", "O", "Zr", "Zr", "Zr", "Zr", "Zr", "Zr", "Zr", "Zr", "Zr", "Zr", "Zr", "Ba", "Ba", "Ba", "Ba", "Ba", "Ba", "Ba", "Ba", "Ba", "Ba", "Ba", "O", "O", "O", "O", "O", "O", "O", "O", "O", "O", "O", "O", "O", "O", "O", "O", "O", "O", "O", "O", "O", "O", "O", "O", "O", "O", "O", "O", "O", "O", "O", "O", "O", "O", "O", "O", "O", "O", "O", "Zr", "Zr", "Zr", "Zr", "Zr", "Zr", "Zr", "Zr", "Zr", "Zr", "Zr", "Zr", "Zr", "Pb", "Pb", "Pb", "Pb", "Pb", "Pb", "Pb", "Pb", "Pb", "Pb", "Pb", "Pb", "Pb"], "cell": [[5.947, 0.0, 0.0], [0.0, 5.947, 0.0], [0.0, 0.0, 49.576774]], "positions": [[1.486707, 1.486785, 49.525543], [1.486929, 1.486549, 8.405404], [1.506035, 1.47013, 16.776978], [4.460429, 1.486951, 8.415648], [4.480856, 1.507119, 16.848122], [1.483116, 4.460105, 49.36448], [1.486571, 4.460049, 8.405404], [1.472697, 4.445508, 16.778203], [4.460071, 4.460451, 8.415648], [4.443415, 4.479215, 16.839215], [0.171451, 5.899238, 2.111143], [0.007461, 5.946802, 10.513158], [0.099039, 5.947985, 18.907224], [2.798476, 3.025758, 2.111003], [2.966039, 2.973302, 10.513158], [2.894542, 2.993387, 18.909409], [1.485683, 1.488687, 4.280508], [1.486929, 1.486549, 12.620911], [1.426683, 1.570645, 21.030747], [4.458948, 1.487869, 4.119585], [4.460429, 1.486951, 12.610667], [4.465118, 1.49521, 20.924842], [1.48633, 4.462123, 4.310387], [1.486571, 4.460049, 12.620911], [1.57667, 4.550161, 21.079375], [4.459987, 4.461384, 4.162667], [4.460071, 4.460451, 12.610667], [4.535316, 4.410245, 20.867393], [5.892273, 0.011908, 6.31101], [5.939539, 0.000198, 14.718421], [3.027586, 2.962812, 6.310919], [2.980961, 2.973698, 14.718421], [3.106439, 3.181553, 23.085386], [-0.031724, 0.049414, 0.026929], [0.0, 0.0, 8.410526], [0.003785, -0.003297, 16.809651], [2.9735, 2.9735, 8.410526], [2.967204, 2.969217, 16.809082], [0.009883, 0.001733, 4.211253], [0.0, 0.0, 12.615789], [-0.051028, -0.004643, 20.988928], [2.962543, 2.975341, 4.211125], [2.9735, 2.9735, 12.615789], [2.971171, 2.931963, 20.991012], [2.970042, 5.928606, 2.123554], [2.973296, 5.946573, 10.513158], [2.950243, 5.919443, 18.914852], [0.002662, 2.997655, 2.123165], [0.000204, 2.973073, 10.513158], [-0.003328, 2.962635, 18.893085], [2.977817, 0.000782, 6.31107], [2.973704, 0.000427, 14.718421], [5.942271, 2.974777, 6.311108], [5.946796, 2.973927, 14.718421], [5.89376, 2.960259, 23.068068], [1.389042, 1.601155, 25.01117], [1.447701, 1.524847, 32.93206], [1.458124, 1.519216, 41.102146], [4.423279, 1.436264, 25.225019], [4.421201, 1.448653, 33.670316], [4.441628, 1.471617, 41.754994], [4.458522, 1.48849, 0.243096], [1.71388, 4.650215, 24.983442], [1.525799, 4.498347, 32.93206], [1.519736, 4.496453, 41.049929], [4.646523, 4.319114, 25.355345], [4.499299, 4.422153, 33.670316], [4.4791, 4.445473, 41.784543], [4.45767, 4.462609, 0.251488], [0.414494, 5.720289, 27.200547], [0.440813, 5.940152, 35.335636], [0.413309, 5.721504, 43.475071], [2.698215, 3.220121, 27.198159], [2.532687, 2.966652, 35.335636], [2.565223, 3.202634, 43.474307], [1.490678, 1.494057, 29.510723], [1.447701, 1.524847, 37.739213], [1.487062, 1.485509, 45.754148], [4.466518, 1.478531, 28.971715], [4.421201, 1.448653, 37.000956], [4.4587, 1.485869, 45.259623], [1.585199, 4.518597, 29.569324], [1.525799, 4.498347, 37.739213], [1.485307, 4.459421, 45.869597], [4.591859, 4.363637, 28.929205], [4.499299, 4.422153, 37.000956], [4.463325, 4.457446, 45.16152], [6.003083, -0.075483, 23.089675], [5.571814, -0.194083, 31.259015], [5.506187, 0.006848, 39.404533], [5.573197, -0.231741, 47.538523], [3.430421, 3.100487, 31.271728], [3.414313, 2.980348, 39.404533], [3.343605, 3.206939, 47.538054], [-0.04132, 0.029181, 25.163098], [0.0, 0.0, 33.301188], [-0.020316, 0.042038, 41.421946], [2.940335, 2.872884, 25.153277], [2.9735, 2.9735, 33.301188], [2.995888, 2.92748, 41.421236], [3.003305, 2.929144, 0.026451], [-0.056177, 0.06979, 29.24149], [0.0, 0.0, 37.370084], [0.011164, 0.091545, 45.498083], [2.987008, 2.909663, 29.268899], [2.9735, 2.9735, 37.370084], [2.959918, 2.879581, 45.498913], [2.809172, -0.329281, 27.100851], [3.10546, 0.016417, 35.335636], [3.037009, -0.275998, 43.48629], [5.802848, 3.203269, 27.218633], [5.81504, 2.989917, 35.335636], [5.868607, 3.239867, 43.497848], [2.661161, 5.650412, 23.057671], [2.78445, 5.848554, 31.246697], [2.84154, 5.930583, 39.404533], [2.938306, 5.629103, 47.56636], [0.050063, 3.192877, 31.217611], [0.13196, 2.957083, 39.404533], [0.03951, 3.294568, 47.566194]]}}, "run_times": ["r²SCAN relaxation of a strained layer in the DFT code, 4 runs (20 atoms): 57 to 89 s each on 16 vCPUs (AMD EPYC, Intel Xeon).", "r²SCAN bands and permittivity of a strained layer in the DFT code, 2 runs (20 atoms): 113 to 146 s each on 16 vCPUs (AMD EPYC, Intel Xeon).", "r²SCAN, HSE06, dielectric-dependent hybrid and spin–orbit levels of a strained layer in the DFT code, 2 runs (20 atoms): 122 to 157 s each on 16 vCPUs (AMD EPYC).", "r²SCAN relaxation of the superlattice (120 atoms): 396 s on 16 vCPUs (Intel Xeon)."]}